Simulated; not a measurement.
{"material": "amorphous SiO₂/largely crystalline HfO₂ with an oxide layer of 75% Ho and 25% Ba", "family": "dipole layers between amorphous silica and largely crystalline hafnia", "design": {"dopant": "Ba", "codopant": "Ho", "share": 75}, "added_cations_1e14_per_cm2": {"Ba": 1.81, "Ho": 5.44}, "method": "Learned potentials made this structure. NEP89 quenched the two films, and PET-MAD relaxed them, and then, with every mass set to 25 u, melted the middle of the stack at 5000 K, held it at 3200 K for 4.5 ps, cooled it to 1400 K in 9 ps and then to 100 K, and relaxed it. r²SCAN in our DFT code at 500 eV (PAW, Γ point, dipole correction) then relaxed it for up to 12 steps, towards 0.12 eV/Å. Atoms tagged 0 stayed where the potentials put them, and those tagged 2 moved as one body. The undoped stacks' and crystalline oxides' values were calculated beforehand in our DFT code, with the same PAW files. A threshold shift is the vacuum step of a blank, which is the same stack with a layer of HfO₂, less this stack's. The learned potential is poor for open 4f shells, so it melted Y in place of Ho, and only the DFT relaxation tells the two apart. There Ho is trivalent, with its 4f electrons held in the core, so their levels are left out of the gap.", "check_against_measurements": "This method missed its check: for six elements, differences between mean shifts were 0.32 V off, where 0.25 was allowed and predicting no change gives 0.44. That supports a large change's direction, and not its size. The other quantities are unchecked. No measured shift was compared for Ba. No measured shift was compared for Ho.", "limits": "There is no silicon channel, gate metal or fixed charge, and the layer was put at the interface by hand. The potentials have no explicit long-range electrostatics. PET-MAD's energies favour large dipoles more than r²SCAN's do, so it probably exaggerates differences between layers. The slab's free faces can set its gap. The melt's height is fixed by an assumed volume for each oxide, which the added thickness mostly repeats.", "note": "This is one small glass. Its step scatters from glass to glass by 0.6 to 1.2 V, depending on the layer, so only the mean of many is a prediction. A state's shares are as our DFT code divides it among the atoms, and another division would give other shares.", "caution": "Some of these results are doubtful; see the notes after them.", "zero_of_the_shifts": "The blank only adds HfO₂ to HfO₂, which should shift nothing, yet its vacuum step lies 0.26 ± 0.05 V from that of the stack with no layer, for an unknown cause. So the zero of these shifts is unsure by about that much, and those from the blank were mostly more negative than the measured ones.", "threshold_shift_of_all_cells_V": {"mean": -0.553, "standard_error": 0.078, "cells": 128, "mean_from_the_stack_with_no_layer": -0.289}, "r2SCAN": {"vacuum_step_hafnia_less_silica_eV": -2.815, "slab_gap_eV": 3.091, "highest_filled_state_shares": {"O": 0.95, "Si": 0.04, "Hf": 0.0, "Ba": 0.0, "Ho": 0.01}, "lowest_empty_state_shares": {"O": 0.39, "Si": 0.0, "Hf": 0.61, "Ba": 0.0, "Ho": 0.0}, "threshold_shift_V": 1.644, "largest_force_left_eV_per_angstrom": 0.102, "dopants": {"Ba": {"effective_coordination_number": 5.68, "oxygen_bond_angstrom": 2.746, "share_of_its_oxygens_on_Si": 0.5, "share_of_its_oxygens_on_Hf": 0.5}, "Ho": {"effective_coordination_number": 4.85, "oxygen_bond_angstrom": 2.229, "share_of_its_oxygens_on_Si": 0.52, "share_of_its_oxygens_on_Hf": 0.52}}, "Si_O_Si_bridges": 41, "oxygens_on_one_Si": 14, "O_O_bonds": 0}, "structure_from_the_learned_potentials": {"cell_angstrom": [10.5, 10.5, 29.0], "elements": "O O O O O Si Si O O O O O O O Si O O Si O O O Si Si Si Si O O Si O O O Si O Si O O O O O O O Si O O O Si O Si O O Si Si O O Si O Si O O Si Si O O O Si O Si O O Si O Si Hf Hf Hf Hf Hf O O O O Hf O O Hf O Hf Hf Hf O O O O Hf O Hf O O O O O O O O O O O O O O O Hf Hf O Hf O Hf O O O Hf O Hf O O O O Hf O Hf O Hf Hf Hf O O O O O O O O O Hf Ba O O Ho O Ho O Ho O Ho O O O Ba O O O Ho Ho", "tags": "1110111100111110000111101000101100000110110110000100000100101100011000012121212121222121221112221112222122112112122122121111221111112122122122111111111111111111111", "positions_angstrom": [[2.699, 2.152, 13.927], [2.58, 7.288, 10.243], [2.021, 4.688, 9.94], [6.349, 4.383, 5.626], [6.865, 8.905, 9.201], [4.275, 2.363, 14.036], [2.312, 5.866, 11.028], [4.907, 8.28, 14.058], [3.03, 7.819, 5.979], [0.044, 4.913, 8.357], [0.619, 9.65, 12.306], [10.286, 8.883, 14.707], [5.833, 5.811, 13.92], [8.235, 6.271, 11.204], [1.233, 2.076, 13.214], [4.617, 9.996, 6.147], [5.6, 1.878, 5.633], [1.66, 4.864, 8.413], [2.139, 3.711, 7.381], [3.291, 9.63, 16.1], [5.947, 7.354, 11.665], [8.08, 2.428, 10.537], [2.466, 8.65, 9.3], [7.954, 4.515, 5.891], [6.701, 6.162, 10.731], [3.749, 8.804, 8.328], [10.024, 2.492, 7.312], [2.183, 3.877, 5.76], [6.934, 2.829, 9.464], [4.959, 3.397, 7.706], [1.473, 1.521, 11.71], [10.172, 10.064, 13.623], [3.728, 3.622, 5.33], [8.817, 10.15, 6.027], [9.662, 0.844, 5.295], [1.021, 2.878, 5.165], [1.15, 9.013, 8.325], [4.921, 2.998, 12.682], [6.43, 6.388, 9.149], [2.187, 6.271, 7.818], [1.163, 6.094, 12.119], [4.703, 3.935, 11.344], [5.723, 0.973, 8.105], [9.535, 8.525, 9.845], [2.456, 9.835, 10.446], [6.803, 7.678, 8.178], [1.872, 5.429, 5.352], [10.202, 9.527, 8.809], [5.679, 7.827, 7.009], [3.613, 5.103, 11.702], [5.149, 3.364, 6.078], [10.038, 2.383, 5.685], [9.385, 9.998, 7.528], [8.171, 4.303, 7.506], [5.798, 0.552, 6.523], [4.489, 2.815, 10.146], [9.48, 3.697, 8.254], [8.848, 3.365, 5.145], [0.092, 0.314, 9.825], [4.233, 8.568, 6.814], [6.042, 7.298, 13.346], [9.364, 3.071, 9.749], [7.244, 10.468, 6.144], [8.555, 5.945, 5.374], [9.135, 7.288, 6.094], [6.062, 4.732, 11.099], [5.5, 2.429, 8.876], [8.223, 7.359, 7.452], [0.26, 7.228, 6.271], [1.817, 6.752, 6.307], [8.934, 8.699, 5.292], [1.142, 0.089, 11.031], [0.987, 1.396, 23.419], [5.254, 4.972, 19.82], [3.581, 3.146, 22.334], [10.29, 8.497, 19.508], [8.829, 6.646, 22.311], [3.862, 3.095, 20.223], [2.465, 4.895, 22.039], [9.29, 4.493, 18.041], [7.71, 4.897, 22.026], [2.625, 3.186, 18.625], [4.952, 3.15, 23.808], [7.394, 10.14, 23.844], [6.246, 1.395, 23.43], [1.031, 10.163, 19.67], [3.582, 6.648, 22.331], [7.867, 3.141, 18.552], [8.827, 10.146, 22.31], [2.138, 3.144, 23.855], [9.643, 6.642, 20.089], [1.572, 5.031, 18.378], [4.618, 3.197, 15.398], [6.246, 4.896, 23.428], [10.196, 3.146, 23.786], [0.991, 4.894, 23.421], [1.44, 7.928, 18.405], [6.635, 1.485, 18.217], [4.305, 8.328, 18.134], [4.991, 1.402, 21.849], [4.992, 8.396, 21.847], [7.395, 6.646, 23.842], [2.137, 6.646, 23.848], [3.925, 10.22, 20.142], [7.711, 8.396, 22.023], [10.238, 1.4, 21.829], [6.729, 3.727, 16.974], [1.164, 3.13, 20.04], [10.239, 8.4, 21.831], [9.083, 8.698, 17.856], [1.409, 1.69, 17.995], [6.248, 8.394, 23.426], [5.042, 8.68, 16.076], [7.394, 3.147, 23.844], [0.99, 8.397, 23.419], [3.766, 6.614, 20.128], [3.58, 10.149, 22.331], [4.95, 10.149, 23.803], [9.113, 1.462, 18.133], [2.136, 10.147, 23.852], [6.051, 1.812, 16.222], [6.426, 9.919, 19.592], [5.187, 1.35, 19.724], [6.371, 6.588, 19.646], [10.197, 6.647, 23.785], [4.951, 6.648, 23.807], [0.444, 3.448, 13.316], [5.318, 8.268, 19.829], [6.5, 7.204, 16.337], [2.925, 6.627, 18.103], [9.352, 5.686, 14.551], [10.405, 4.801, 19.653], [8.828, 3.147, 22.311], [0.055, 1.397, 19.649], [2.463, 1.398, 22.036], [10.239, 4.894, 21.833], [6.391, 3.316, 19.908], [2.466, 8.4, 22.038], [4.989, 4.901, 21.848], [9.03, 10.176, 20.091], [10.195, 10.152, 23.785], [7.71, 1.396, 22.033], [7.73, 0.881, 10.933], [7.881, 10.255, 18.246], [9.88, 3.356, 15.711], [8.19, 3.135, 12.026], [7.685, 1.961, 15.198], [2.662, 10.187, 18.11], [7.496, 7.975, 13.609], [9.644, 5.107, 12.467], [4.159, 4.788, 18.126], [8.578, 7.501, 15.401], [4.041, 1.62, 18.088], [5.411, 5.308, 15.961], [5.266, 1.088, 14.315], [3.58, 6.699, 16.214], [9.125, 3.154, 20.221], [2.225, 7.9, 14.039], [0.378, 0.982, 14.12], [8.682, 10.332, 13.11], [6.455, 10.117, 16.57], [7.258, 1.442, 13.132], [7.911, 9.031, 11.038]]}, "structure_after_r2SCAN": {"cell_angstrom": [10.5, 10.5, 29.0], "elements": "O O O O O Si Si O O O O O O O Si O O Si O O O Si Si Si Si O O Si O O O Si O Si O O O O O O O Si O O O Si O Si O O Si Si O O Si O Si O O Si Si O O O Si O Si O O Si O Si Hf Hf Hf Hf Hf O O O O Hf O O Hf O Hf Hf Hf O O O O Hf O Hf O O O O O O O O O O O O O O O Hf Hf O Hf O Hf O O O Hf O Hf O O O O Hf O Hf O Hf Hf Hf O O O O O O O O O Hf Ba O O Ho O Ho O Ho O Ho O O O Ba O O O Ho Ho", "tags": "1110111100111110000111101000101100000110110110000100000100101100011000012121212121222121221112221112222122112112122122121111221111112122122122111111111111111111111", "positions_angstrom": [[2.71, 2.268, 13.881], [2.616, 7.285, 10.238], [2.018, 4.679, 9.94], [6.349, 4.383, 5.626], [6.881, 8.885, 9.215], [4.287, 2.457, 13.985], [2.323, 5.863, 11.009], [5.043, 8.403, 13.807], [3.03, 7.819, 5.979], [0.044, 4.913, 8.357], [0.553, 9.735, 12.219], [10.366, 8.939, 14.602], [5.921, 5.878, 13.73], [8.238, 6.221, 11.062], [1.286, 2.132, 13.095], [4.617, 9.996, 6.147], [5.6, 1.878, 5.633], [1.66, 4.864, 8.413], [2.139, 3.711, 7.381], [3.405, 9.748, 15.838], [5.969, 7.368, 11.484], [8.083, 2.418, 10.519], [2.466, 8.64, 9.285], [7.954, 4.515, 5.891], [6.706, 6.135, 10.606], [3.749, 8.804, 8.328], [10.024, 2.492, 7.312], [2.183, 3.877, 5.76], [6.927, 2.804, 9.462], [4.959, 3.397, 7.706], [1.583, 1.536, 11.627], [10.182, 10.157, 13.569], [3.728, 3.622, 5.33], [8.817, 10.15, 6.027], [9.662, 0.844, 5.295], [1.021, 2.878, 5.165], [1.15, 9.013, 8.325], [4.972, 2.998, 12.619], [6.402, 6.34, 9.043], [2.187, 6.271, 7.818], [1.166, 6.137, 12.08], [4.696, 3.938, 11.29], [5.723, 0.973, 8.105], [9.556, 8.552, 9.88], [2.458, 9.815, 10.443], [6.803, 7.678, 8.178], [1.872, 5.429, 5.352], [10.202, 9.527, 8.809], [5.679, 7.827, 7.009], [3.605, 5.091, 11.708], [5.149, 3.364, 6.078], [10.038, 2.383, 5.685], [9.385, 9.998, 7.528], [8.171, 4.303, 7.506], [5.798, 0.552, 6.523], [4.465, 2.798, 10.123], [9.48, 3.697, 8.254], [8.848, 3.365, 5.145], [0.108, 0.36, 9.756], [4.233, 8.568, 6.814], [6.125, 7.349, 13.135], [9.365, 3.081, 9.754], [7.244, 10.468, 6.144], [8.555, 5.945, 5.374], [9.135, 7.288, 6.094], [6.038, 4.734, 11.01], [5.491, 2.421, 8.864], [8.223, 7.359, 7.452], [0.26, 7.228, 6.271], [1.817, 6.752, 6.307], [8.934, 8.699, 5.292], [1.154, 0.128, 10.953], [1.266, 1.582, 23.11], [5.513, 5.145, 19.502], [3.861, 3.333, 22.026], [10.511, 8.684, 19.202], [9.109, 6.832, 22.002], [4.112, 3.256, 19.904], [2.744, 5.081, 21.73], [9.491, 4.702, 17.765], [7.989, 5.083, 21.718], [2.859, 3.383, 18.317], [5.232, 3.337, 23.499], [7.674, 10.327, 23.536], [6.526, 1.581, 23.122], [1.264, 10.346, 19.368], [3.862, 6.834, 22.023], [8.094, 3.331, 18.295], [9.107, 10.332, 22.001], [2.418, 3.33, 23.547], [9.879, 6.828, 19.807], [1.79, 5.225, 18.096], [4.646, 3.375, 15.286], [6.526, 5.082, 23.119], [10.476, 3.332, 23.477], [1.27, 5.08, 23.112], [1.654, 8.124, 18.129], [6.907, 1.664, 18.032], [4.495, 8.523, 17.864], [5.271, 1.589, 21.54], [5.271, 8.583, 21.539], [7.675, 6.833, 23.533], [2.416, 6.833, 23.539], [4.166, 10.408, 19.845], [7.99, 8.582, 21.715], [10.518, 1.586, 21.521], [6.805, 3.957, 16.859], [1.416, 3.318, 19.729], [10.519, 8.586, 21.522], [9.279, 8.857, 17.588], [1.685, 1.854, 17.711], [6.528, 8.58, 23.117], [5.183, 8.851, 15.802], [7.674, 3.334, 23.535], [1.27, 8.584, 23.11], [4.027, 6.8, 19.845], [3.859, 10.336, 22.022], [5.23, 10.336, 23.494], [9.361, 1.65, 17.815], [2.415, 10.333, 23.543], [6.064, 1.989, 16.14], [6.679, 10.075, 19.33], [5.435, 1.507, 19.455], [6.617, 6.762, 19.319], [10.477, 6.834, 23.477], [5.23, 6.834, 23.499], [0.478, 3.491, 13.111], [5.568, 8.435, 19.516], [6.619, 7.368, 16.07], [3.13, 6.824, 17.836], [9.389, 5.741, 14.327], [10.639, 4.996, 19.34], [9.107, 3.333, 22.002], [0.303, 1.584, 19.325], [2.743, 1.585, 21.727], [10.518, 5.081, 21.524], [6.661, 3.516, 19.691], [2.745, 8.586, 21.729], [5.269, 5.087, 21.54], [9.276, 10.381, 19.789], [10.474, 10.338, 23.476], [7.99, 1.582, 21.724], [7.762, 0.869, 10.931], [8.114, 10.432, 17.95], [9.927, 3.442, 15.455], [8.17, 3.145, 12.0], [7.684, 2.154, 15.079], [2.884, 10.357, 17.835], [7.606, 8.002, 13.33], [9.667, 5.123, 12.283], [4.349, 4.985, 17.854], [8.675, 7.556, 15.133], [4.34, 1.782, 17.756], [5.531, 5.464, 15.756], [5.242, 1.169, 14.325], [3.755, 6.873, 15.961], [9.391, 3.332, 19.921], [2.318, 8.052, 13.792], [0.436, 1.06, 14.036], [8.657, 10.439, 13.209], [6.57, 10.281, 16.41], [7.218, 1.502, 13.081], [7.912, 9.046, 11.031]]}, "notes_on_the_results": {"known_limit": "Where our DFT code holds a lanthanide's 4f shell in the core, it uses pslibrary's PAW files with an added f projector. That projector was set by agreement with VASP, so a repeat in VASP isn't wholly independent. "}, "run_times": ["melt and quench of 2 cells with the learned potential PET-MAD, 64 runs (163 atoms): 2,783 to 5,676 s each on 4 vCPUs (AMD EPYC, Intel Xeon).", "r²SCAN relaxation in our DFT code, 128 runs (163 atoms): 131 to 1,271 s each on 16 vCPUs (AMD EPYC, Intel Xeon).", "HSE06 single point in our DFT code, 4 runs (163 atoms): 660 to 1,453 s each on 16 vCPUs (Intel Xeon)."]}